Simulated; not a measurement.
{"formula": "Ca2Pd2Ga", "space_group": "Immm", "property": "orbital make-up of the electronic states", "method": {"name": "r²SCAN, with Löwdin's projections of the states", "program": "our DFT code", "known_error": "In our tests on 61 crystals, our DFT code and VASP agreed within 0.05 eV on a centre and 1 point on a share nine times in ten, but another choice of orbitals often changes a share by 10 to 60% of itself, and typically moves a centre by 0.1 eV, or by 0.3 for an early metal's d and 0.7 for a metal's p."}, "notes": ["Our DFT code projects the states on free atoms' orbitals, made orthogonal by Löwdin's method, and our own script averages over energy, so counts and shares are approximate.", "A shell's centre is the mean energy of the middle 80% of its filled states, over all its element's atoms, and its marks are the means around their 10% and 90% points. Its count includes its share of the bonds, so a formally empty shell has one too.", "Energies are from the Fermi level, and states are counted down to −12 eV, or −17 for Ga 4s and Ga 4p. A shell may have gaps between its marks, so its centre is a mean and needn't be a level. Weight in a distant band can pull a mark far out, and the centre too.", "Densities of states are of both spins, and are converged to about 5%, except beside narrow peaks and in dips. Those at the Fermi level are averaged over about 0.1 eV, so beside a steep edge they take in its tail.", "The rest of the states lies in shells that aren't named, such as most elements' outer s, or in no orbital, as between the atoms. Most metals' empty p shells aren't projected on, so their neighbours' counts and shares take in part of that weight.", "The empty d shell of Ca is projected on for the shares, and not for the counts.", "The d shell of Ca is wide enough to take in part of the neighbours' states, so its weight at the Fermi level can be too high."], "values": {"filled_shells": {"Pd 4d": {"electrons_per_atom": 9.5, "centre_eV": -3.23, "lower_mark_eV": -4.2, "upper_mark_eV": -2.2}, "Ga 4s": {"electrons_per_atom": 1.5, "centre_eV": -6.32, "lower_mark_eV": -7.7, "upper_mark_eV": -1.4}, "Ga 4p": {"electrons_per_atom": 2.6, "centre_eV": -2.49, "lower_mark_eV": -4.5, "upper_mark_eV": -0.3}}, "states_at_the_fermi_level_per_eV_per_atom": 0.43, "mean_states_per_eV_per_atom_in_ranges_from_the_fermi_level": {"−1.5 to 0 eV": 0.38, "−0.3 to 0 eV": 0.44, "0 to 0.3 eV": 0.46, "0 to 1.5 eV": 0.55}, "shares_at_the_fermi_level_percent": {"Ga 4p": 39, "Ca 3d": 25, "Pd 4d": 15, "Ga 4s": 2, "the rest": 19}, "states_at_the_fermi_level_per_eV_per_atom_of_its_element": {"Ca 3d": 0.27, "Pd 4d": 0.16, "Ga 4s": 0.04, "Ga 4p": 0.85}}, "structure": {"cell": {"a": 4.193, "b": 5.706, "c": 8.988}, "sites": [["Ca", "4i", 0, 0, 0.3038], ["Pd", "4g", 0, 0.2508, 0], ["Ga", "2b", 0, 0.5, 0.5]], "relaxed_in": "r²SCAN", "starting_structure": "a calculated one from the Alexandria database"}, "ground_state": {"method": "r²SCAN", "program": "our DFT code", "energy_above_hull_meV_per_atom": 18, "magnetic_order": "none"}, "notes_on_the_results": {"notes": ["Within 1.5 eV of the Fermi level the density of states, per eV and atom and averaged over about 0.1 eV, is highest (0.78) at the upper end of that range. Within 1.5 eV of the Fermi level it is lowest (0.34) at −1.00 eV.", "The remaining notes are on the crystal's structure and ground state.", "The crystal lies 18 meV per atom above another structure of this formula, one from the Materials Project in space group C2/c."]}, "run_times": {"this_property": ["Our DFT code, r²SCAN single point with density of states, 2 runs (5 atoms, 9×9×9 k-mesh, 17×17×17 k-mesh for the density of states): 18 to 20 s each on 16 vCPUs (AMD EPYC).", "Of these, the runs added for the analysis of the shells (methods run: r²SCAN) used 5.3 vCPU-minutes.", "Of these, the runs added for the analysis of the Fermi level (methods run: r²SCAN) used 4.8 vCPU-minutes.", "A calculation may also rest on runs that weren't added for it."]}}